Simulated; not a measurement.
{"formula": "C8H16FeN4Na2O4S2", "space_group": "P2_1/c", "property": "one free layer's structure and bands, and the energy to peel it off the crystal", "method": {"name": "r²SCAN+rVV10, with HSE06 for the gap that is marked so", "program": "dft", "known_error": "In our tests its exfoliation energies lay within the wide scatter of measurements for three crystals and 35% under the one measurement for a fourth, the gaps of 11 monolayers were on average a fifth narrower than tunnelling spectra give on a substrate (which itself narrows them), and the ionisation energies of three dichalcogenides were within 0.15 eV of the usual values on a substrate, so that with the narrow gaps their affinities came out 0.4 to 0.6 eV too large, while wide-gap BN's ionisation energy was 1.5 eV too small. Those tests were all without HSE06."}, "notes": ["The layers touch through hydrogen atoms and may be held by hydrogen bonds, which hold none of the crystals in our tests.", "Here k is in the reciprocal vectors of the layer's cell.", "The layer's values leave out spin–orbit coupling.", "The shortest contact between the crystal's layers is N–H.", "The layer was relaxed with about 14 Å of vacuum between its images, keeping its symmetry, and wasn't tested for distortions or unstable vibrations. Its cell is converged to about 0.3% by its stress, with any steps made between relaxations in fixed cells.", "The space group and the ground state are the bulk crystal's, as are the sizes of the errors in the later notes, though their warnings about the method hold for the layer too.", "The remaining notes are on the crystal's structure and ground state.", "The gap in r²SCAN+rVV10 is typically 20 to 30% too narrow, by our tests."], "caution": "Some of these results are doubtful; see the notes after them.", "structure": {"free_layer": {"layer_group_in_its_standard_setting": "p-1", "cell": {"a": 6.588, "b": 8.372, "gamma": 93.6}, "columns": ["element", "x", "y", "height_Å"], "atoms": [["Na", 0.0, 0.0, 0.0], ["Na", 0.5, 0.0, 0.0], ["Fe", 0.0, 0.5, 0.0], ["C", 0.0365, 0.6863, -2.915], ["C", 0.3958, 0.5815, -1.997], ["C", 0.8425, 0.4102, -1.43], ["C", 0.1759, 0.3306, -0.224], ["C", 0.8241, 0.6694, 0.224], ["C", 0.1575, 0.5898, 1.43], ["C", 0.6042, 0.4185, 1.997], ["C", 0.9635, 0.3137, 2.915], ["O", 0.7468, 0.0312, -1.806], ["O", 0.2274, 0.8253, -0.914], ["O", 0.7726, 0.1747, 0.914], ["O", 0.2532, 0.9688, 1.806], ["N", 0.7543, 0.3518, -2.337], ["N", 0.2756, 0.2211, -0.358], ["N", 0.7244, 0.7789, 0.358], ["N", 0.2457, 0.6482, 2.337], ["H", 0.1249, 0.7774, -3.481], ["H", 0.0167, 0.5729, -3.442], ["H", 0.4599, 0.6637, -2.754], ["H", 0.8885, 0.7269, -2.638], ["H", 0.7256, 0.9739, -2.631], ["H", 0.3631, 0.4617, -2.393], ["H", 0.7465, 0.1454, -2.064], ["H", 0.4988, 0.5764, -1.151], ["H", 0.5012, 0.4236, 1.151], ["H", 0.2535, 0.8546, 2.064], ["H", 0.6369, 0.5383, 2.393], ["H", 0.2744, 0.0261, 2.631], ["H", 0.1115, 0.2731, 2.638], ["H", 0.5401, 0.3363, 2.754], ["H", 0.9833, 0.4271, 3.442], ["H", 0.8751, 0.2226, 3.481], ["S", 0.1696, 0.6595, -1.379], ["S", 0.8304, 0.3405, 1.379]], "relaxed_in": "r²SCAN+rVV10"}, "bulk_crystal": {"cell": {"a": 6.697, "b": 8.435, "c": 14.067, "beta": 111.62}, "sites": [["Na", "2a", 0, 0, 0], ["Na", "2b", 0.5, 0, 0], ["Fe", "2c", 0, 0, 0.5], ["C", "4e", 0.0988, 0.175, 0.7265], ["C", "4e", 0.1613, 0.1744, 0.4829], ["C", "4e", 0.2304, 0.5823, 0.113], ["C", "4e", 0.3126, 0.5782, 0.8669], ["O", "4e", 0.1663, 0.6799, 0.4346], ["O", "4e", 0.3631, 0.5289, 0.6355], ["N", "4e", 0.2495, 0.2139, 0.9687], ["N", "4e", 0.3642, 0.6377, 0.1846], ["H", "4e", 0.0298, 0.252, 0.7686], ["H", "4e", 0.1364, 0.0593, 0.7631], ["H", "4e", 0.2419, 0.2271, 0.7198], ["H", "4e", 0.2733, 0.04, 0.3348], ["H", "4e", 0.3391, 0.6614, 0.8134], ["H", "4e", 0.3762, 0.6401, 0.656], ["H", "4e", 0.4531, 0.5746, 0.9372], ["H", "4e", 0.4478, 0.0306, 0.1966], ["S", "4e", 0.0994, 0.655, 0.8988]], "relaxed_in": "r²SCAN+rVV10", "starting_structure": "a measured one from the Crystallography Open Database"}}, "values": {"exfoliation_energy_meV_per_Å2": 25.4, "exfoliation_energy_meV_per_atom": 39, "layer_band_gap_eV": 3.37, "layer_gap_is_direct": null, "layer_least_direct_gap_eV": 3.38, "layer_least_direct_gap_at": "a point near k = (0.33, 0.28)", "layer_band_gap_hse06_eV": 5.07, "layer_ionisation_energy_eV": 4.86, "layer_electron_affinity_eV": 1.49, "layer_magnetic_order": "none", "layer_thickness_between_outermost_nuclei_Å": 6.96, "layer_strain_when_freed_percent": {"least": -4.4, "greatest": 1.9}, "layer_spacing_in_the_crystal_Å": 6.54, "shortest_contact_between_layers_Å": 1.91}, "ground_state": {"method": "r²SCAN+rVV10", "program": "dft", "energy_above_hull_meV_per_atom": 220, "magnetic_order": "none"}, "notes_on_the_results": {"notes": ["In the search for a better stacking of the layers, at least one stacking formed or broke a bond as its atoms relaxed, and is counted as it was before that.", "The layer's gap comes out indirect, with its valence top at k = (0.5, 0) and its conduction bottom at a point near k = (0.29, 0.39), but by under 0.1 eV, too little for the method to settle.", "In HSE06, by the DFT code, at the same positions and without spin–orbit coupling, the layer's gap is 5.07 eV, direct or nearly so. If this gap lies between the filled and the empty d levels of Fe, HSE06 may overstate it, since in pyrite it sets such levels over 1 eV farther apart than GW does (Zhang and Jiang, 2021, Front. Chem. 9, 747972). The crystal's gap in HSE06 is 5.22 eV."]}, "run_times": {"this_property": ["r²SCAN+rVV10 single point, 13 runs: from 12 s (37 atoms, 12 k-points, cell with vacuum) to 38 s (74 atoms, 36 k-points) on 16 vCPUs (AMD EPYC), summing to 6.0 min.", "r²SCAN+rVV10 relaxation in a fixed cell, 9 runs: from 16 s (37 atoms, 12 k-points, cell with vacuum, 6 steps) to 2.3 min (74 atoms, 36 k-points, 15 steps) on 16 vCPUs (AMD EPYC), summing to 5.8 min.", "r²SCAN+rVV10 single point with band energies, 2 runs (37 atoms, 12 k-points, cell with vacuum): 29 s (bands at 49 k-points) and 34 s (bands at 44 k-points) on 16 vCPUs (AMD EPYC).", "HSE06 single point with band energies, 2 runs: 35 s (74 atoms, 12 k-points, bands at 1 k-point) and 45 s (37 atoms, 6 k-points, bands at 3 k-points, cell with vacuum) on 32 vCPUs (AMD EPYC).", "Together these used 4.1 vCPU-hours."]}}